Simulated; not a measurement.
{"film": "Mo", "face": "Mo(111)", "precursor": "MoOCl4", "co_reactants": ["CH3OH"], "about": "A calculated cycle of thermal atomic layer deposition (ALD), in growth on one face of the film itself, so it says nothing of nucleation on another material. Its values are calculated, and use a measurement only where they say so. The precursor and the process may never have been tried, and volatility wasn't calculated. * marks an adsorbed species, (g) a gas and (s) a solid. Formulas show which atoms are joined, and no multiple bonds.", "caveat": "In rev-vdW-DF2's tests of this slab with Cl, CO and an adatom, a finer k-mesh than the energies' moved an energy of adsorption by up to 0.03 eV (1.5%), a wider cell (where the site was the same) by 0.010 eV (0.6%), and more held layers by 0.06 eV (3.7%), where the percentages are of those energies' mean size.", "series": ["Thermal ALD on Mo(111) with CH3OH, in which the metal's precursor changes", "Thermal ALD on Mo(111) from MoOCl4, in which the co-reactant changes", "Thermal ALD from MoOCl4 and CH3OH, in which the film or its face changes"], "conditions": "MoOCl4 at 10 Pa for 2 s, then CH3OH at 100 Pa for 10 s, each followed by 5 s in vacuum.", "method": {"slab": "The slab was cut from the crystal at rev-vdW-DF2's lattice (a = 3.149 Å), and is 9.7 Å thick, with its lowest 50% of atoms held. In rev-vdW-DF2 its surface energy is 8% above that of the lowest face that was tried, (110).", "dft": "Plane-wave PAW DFT in our DFT code. Each adsorbed fragment and each step was calculated alone on a slab about 11 to 14 Å wide. Learned potentials proposed poses and paths, and rev-vdW-DF2 gave the structures and the adsorbates' harmonic vibrations. r²SCAN+rVV10, optB88-vdW and RPBE are single points on those. optB88-vdW is close kin to rev-vdW-DF2, so their agreement shows little. RPBE has no dispersion, and can leave a molecule unbound on those structures, which acts as a false barrier to its landing, so its kinetics means little for bulky precursors.", "network": "The steps were listed by rule: the loss of each ligand, the scissions of small fragments, chosen transfers of H and of ligands, and the ways to volatile products. A step outside that list may be faster. A metal complex or silane that any of our cycles doses is taken only in the pose in which it lands, even where a step makes it on the face. Some have a form that is lower by 0.2 to about 2 eV, so such a step can be far too slow. No step here joins C* to C2*, which can matter. ", "rates": "Harmonic transition-state theory, on the adsorbates' own modes less a saddle's lowest, with those under 50 cm⁻¹ raised to that, and ideal gases with their full entropy. There's no tunnelling, and equivalent paths count once. Diffusion and a molecule's landing in its adsorbed state are assumed to have no barrier. An atom joins or leaves a solid, with no barrier, as a bare adatom. On a flat face a lone one usually lies well above the solid, so the last ligand may leave more easily at a real step or island. A metal atom can also do so with one of the face's O, as at a kink, and in a further run with one halogen. Either can give etching, which may or may not be real. Where DFT's layers of a compound film's own elements, or of Al or Zn, gather into islands, atoms also pass straight between those and the solids, which can speed etching as well as growth, though a step's values are a lone adatom's. Other atoms first have to leave theirs.", "simulation": "Our own mean-field rate equations, with 15 sites a nm² and nothing fitted to measurements, ran from the clean face for up to 100 cycles. Residues can go on building up for thousands, so even a growth that isn't marked as still changing may later fall, or stop. By-products never return, one with a metal, Si or B but no C or H leaves no faster than its vapour pressure in that functional allows (where it isn't also a reactant, and the calculated solids and 100 Pa of O2 can make it up; RPBE's is often many powers of ten above the others', and can give false etching), and the face keeps its structure. In a cycle, residues stay on top and block the face, and a solid that their chemical potentials favour is only noted. The precursor was also run by itself, on the steps that all its cycles on this face share, and once more with its metal's carbides, nitrides, oxides and phosphides free to grow and one atomic layer of the film within reach. Any carbon of its own can also become graphite, with no barrier, in a third such run, and in no other. In those three its own O, and its N except on a nitride, are crowded as its other fragments are. No other solid has a surface of its own, so the model can miss the growth of an oxide that ends a real window. The cycles ended sooner only where they repeated exactly, or were very slow to integrate. Any others are marked as still changing if their deposit varied by over 5% plus 0.005 atoms a nm² in the last 30, unless they swing. A swing's mean can depend on the time steps. Bare foreign adatoms that are under 1e-20 a site name no solid, unless the face also holds islands of them, or bare carbon chains.", "crowding": "A fragment's binding weakens as in DFT's layers of it, or of one with the same two or more atoms other than H, and steeply beyond the densest, which a small cell can make too sharp for a large ligand. Any other, and NH3, is raised by the layer's spreading pressure times its van der Waals footprint, and if it's volatile by at most its binding. Any attraction in DFT's layers is left out, unless single atoms gather into islands. A gas with a calculated vapour pressure counts as volatile above 1e-4 Pa, a sharp switch that can itself start or stop the growth. Only this cycle's own layers lend their curves, so another cycle on this face may crowd the same fragment differently. A molecule that may lie on top of the layer takes almost no room, so one that evaporates slowly can pile up past a layer. A metal complex's saddle is raised as its reactants are, and any other by the mean of its two sides. There are no hydrogen bonds between unlike species, so NH3 and H2O are hindered too much. In 5678 of our rev-vdW-DF2 calculations of a fragment or a saddle in a layer of another, made after this rule was chosen, the mean rise was 0.52 eV, and 0.80 eV by this rule, whose mean error was 0.50 eV (77% of the rises' mean size). 40% of those layers were of O, CO, Cl or F, and 75% on pure metals. A full layer can jam, since a step's products need their whole size in it, which can give a false lack of growth. Growth can be very sensitive to those sizes: making one residue 7% smaller cut one cycle's a hundredfold, and giving fragments that differ only in H their own sizes, in place of one, moved some onsets by over 200 K, in several functionals alike. The model also assumes that H crowds only H, that bare metal atoms crowd only each other, that a co-reactant's own O, N, halogen, Si, B, Al or Zn species crowd only each other (but for O beside a halide or oxide precursor), and that all the rest crowd each other. In DFT's layers those groups do crowd each other. The assumption stands in for a real layer's defects and for reactions on top of it, so the groups' amounts can add up to more than a real face holds. One further run has a single group. MoO and MoOH take MoO2's curve, scaled by their footprints."}, "checks_against_measurements": ["This model missed our pass mark against published processes (70% of each outcome right, and temperatures within 50 K, better than guessing their median and 75% in order). So did an earlier version, whose cases guided its changes. It ran at its own doses, on flat faces, and is fitted to no case, but wasn't built blind to any. Growth counted, self-limited or not, at any temperature that the paper tried, unless one foreign solid stayed favoured. The figures are rev-vdW-DF2's. Its new cases are too few for a pass. Of 6 processes that grew the metal, it grew it in 3, but all of those are just old cases with one more dose. In 6 that grew an oxide or a nitride, it grew no metal, but nothing else either. For 7 precursors, its temperatures of decomposition were a mean 219 K from the published ones (42% of the absolute temperature; +162 K with its sign), or 120 K (23%; +40 K) if their carbon can become graphite, against 85 K for guessing their median. Many of the published ones are only upper bounds, and one is disputed. On the old cases, which are no test of the changes, it grew the metal in 19 of the 24 that did (RPBE in 4, and rev-vdW-DF2 in 2 if every adsorbate crowds every other), and wrongly in 3 of the 11 that didn't. It was off by 78 K (16%; +58 K) in 18 lowest reported temperatures of growth, against 47 K for guessing, and by 267 K (50%; +255 K) in 8 of decomposition, or 126 K (24%; +37 K) with graphite, against 86 K. Temperatures outside 50 to 650 °C count as those ends, and without graphite 9 of the 15 precursors didn't decompose below 650 °C. Most of the processes that grew the metal burn the ligands of Ru, Rh or Ir, and none confirms the model's growth from a chloride, or of a silicide or an aluminide.", "The model also missed our pass mark on published processes for Co, Cu, Ni, Pt, W and four nitrides, with no silicide or aluminide among them. They were listed beforehand, but the model was then changed after runs on closely related cycles, and a few weren't calculated. In rev-vdW-DF2 it grew the metal in 13 of 15 that did (7 if every adsorbate crowds every other, and 4 in RPBE), though two of those were only a Cu precursor's own decomposition. The count stayed at 13 until more of nitrogen's steps were added, which made it 14, but that came after these results had been seen, so the gain is no test. It grew the metal in just 2 of 12 more that had been set aside as poorer tests. It grew a conducting nitride in 2 of 10 that did, and only from 450 °C. Of 28 that gave an oxide, another nitride or nothing, it wrongly grew the conductor in 11 (4 with that crowding), and nothing in 14. With O₂ or O₃ as the only co-reactant, all 12 processes of Co, Cu, Ni and W really gave oxides, but it gave the metal in 7. It was off by a mean 122 K (23% of the absolute temperature; +89 K with its sign) in 11 lowest reported temperatures of growth, most of all on the nitrides, against 79 K for guessing their median. In 11 temperatures of decomposition, many only bounds and none on Cu or Ni, it was off by 264 K (51%; +264 K), or 135 K (26%; +84 K) with graphite, against 66 K. Those figures count as 650 °C the 2 that didn't grow below that, and the 7 that didn't decompose (1 with graphite).", "Against the tabulated enthalpies of 26 whole reactions of 12 precursors (halides, carbonyls and RuO₄), for each molecule of precursor, the mean absolute error was 1.57 eV (47% of the mean size) in rev-vdW-DF2, 1.59 (47%) in r²SCAN+rVV10, 1.94 (57%) in optB88-vdW and 1.76 (52%) in RPBE. Every one was too far uphill in every method, so the methods' spread doesn't show this error. VASP repeated three of them in all but RPBE, and was a further 0.05 to 0.36 eV uphill (2% to 13% of the error). In rev-vdW-DF2, 93 differences between them of over 0.3 eV (5.1 on average) were 15% off, and 95% had the right sign. So rev-vdW-DF2 missed our pass mark (0.5 eV and 15%). For 3 that burn two precursors' ligands, the mean absolute error was 5.53 eV (8.9% of the mean size) in rev-vdW-DF2, 4.46 (7.1%) in r²SCAN+rVV10, 5.67 (9.1%) in optB88-vdW and 4.88 (7.8%) in RPBE. So rev-vdW-DF2 missed our pass mark (the same).", "Against 15 barriers of small molecules on Ru, Rh, Ir and NiAl, derived from measurements (three are those of functionals that match molecular beams, one of them RPBE), the mean absolute error was 0.41 eV (46% of the mean size) in rev-vdW-DF2, 0.50 (55%) in r²SCAN+rVV10, 0.35 (39%) in optB88-vdW and 0.16 (18%) in RPBE. On average rev-vdW-DF2 put the 7 from the gas 0.56 eV (77%) too low, the 5 splittings on the surface 0.29 eV (31%) too low and the 3 recombinations 0.28 eV (22%) too high. In rev-vdW-DF2, 29 differences between them of over 0.2 eV (0.87 on average) were 58% off, and 86% had the right sign. So rev-vdW-DF2 missed our pass mark (0.2 eV and 25%, with differences under 50% off and 85% right in sign). RPBE met it. Trends between faces are barely tested. No measured case had a halogen, a precursor or a large ligand, or was on Mo or a silicide.", "Against 9 binding energies of H, O and small molecules on Ru, Rh and Ir, derived from measurements, the mean absolute error was 0.33 eV (29% of the mean size) in rev-vdW-DF2, 0.49 (43%) in r²SCAN+rVV10, 0.33 (29%) in optB88-vdW and 0.29 (25%) in RPBE. In rev-vdW-DF2, all of them were too strong. RPBE's error is mostly that of NH₃ and two alkanes, which it binds too weakly or not at all. In rev-vdW-DF2, 7 differences between them of over 0.2 eV (0.61 on average) were 25% off, and 100% had the right sign. So rev-vdW-DF2 missed our pass mark (0.2 eV and 25%, with differences under 50% off and 85% right in sign). Trends between faces are barely tested. No measured case had a halogen, a precursor or a large ligand, or was on Mo or a compound."], "this_network": {"fragments": 56, "steps": {"with a saddle": 96, "with no saddle on their lowest proposed path": 3, "with an estimated top": 5, "dropped, since a fragment of theirs falls apart by itself": 6, "left out for want of a value": 1}, "layers": 13, "left_out": ["Mo(OH)Cl4* + H* → MoCl4* + H2O*"]}, "how_steps_are_given": "Each functional's list is the reaction energy and the barrier (electronic, in eV), and log10 of the rate constant per second at 200, 300 and 400 °C. All are for the bare face, and count from reactants that lie apart, so crowding changes them. A rate is the constant times each reactant's coverage, and a landing's is for one site at its dose's pressure. The bonds and the prefactor are rev-vdW-DF2's, and the prefactor goes with the electronic barrier at 300 °C. The lists of fastest steps rank only scissions, chosen transfers and desorption, and not additions or most other reverse steps, which may be faster.", "cycle": {"simulation": "rev-vdW-DF2's at 400 °C", "outcome": "etching, with solid MoC favoured", "route": "A closed route for one unit of film, which doesn't run at any useful rate. It's pieced together from the commonest steps in any of that simulation's cycles, with a preference for taking up a co-reactant and for ordinary by-products.", "net": {"reaction": "MoOCl4(g) + 4/3 CH3OH(g) → Mo(s) + 1/3 CO2(g) + CO(g) + 4 HCl(g) + 2/3 H2O(g)", "electronic energy, and free energy at 200, 300 and 400 °C with each gas at 1 bar, in eV": {"rev-vdW-DF2": [2.64, -0.14, -0.63, -1.12], "r²SCAN+rVV10": [2.83, 0.04, -0.44, -0.93], "optB88-vdW": [2.88, 0.09, -0.4, -0.88], "RPBE": [2.36, -0.43, -0.92, -1.41]}, "agreement": "The functionals agree on the sign at 300 °C, where they differ by up to 0.52 eV, or 87% of its mean size.", "by_other_methods": {"about": "Enthalpy at 298 K, partly from measurement. The gases and the solid's free atoms are in each method, in Gaussians, with rev-vdW-DF2's vibrations. The atoms condense by their elements' measured enthalpies of sublimation (CRC Handbook, 2000), and a compound forms from its elements in rev-vdW-DF2. It has no spin–orbit coupling, whose lowering of a heavy atom would put deposition further downhill. No rate or simulation uses it. Against the tabulated enthalpies of 12 reductions of gaseous halides and oxides by H₂, the mean absolute error was 0.46 eV (20% of the mean size) in ωB97M-V, 0.55 (23%) in ωB97M(2) and 0.35 (15%) in CCSD(T). So ωB97M-V missed our pass mark (0.5 eV and 15%). On the 26 reactions by which the slabs' methods were checked, the mean absolute error was 0.72 eV (21% of the mean size) in ωB97M-V, 0.85 (25%) in ωB97M(2) and 0.32 (9.4%) in CCSD(T). On the 3 that burn ligands, the mean absolute error was 1.68 eV (2.7% of the mean size) in ωB97M-V, 1.68 (2.7%) in ωB97M(2) and 0.32 (2.1%) in CCSD(T) (on the 1 that gave a value). No scored case had Rh or Ir.", "enthalpy_at_25_°C_eV": {"CCSD(T)": 0.24, "ωB97M-V": -0.04, "ωB97M(2)": 0.75}}}, "doses": [{"dose": "MoOCl4", "sum": "1/3 Mo(s) + MoOCl4(g) + 1/2 C2* → 4/3 MoCl3* + CO(g)", "steps": [{"step": "MoOCl4(g) → MoOCl* + 3 Cl*", "note": "No minimum was found for MoOCl4*, whose pieces stand for it.", "rev-vdW-DF2": [-9.1, 0.0, 3.7, 3.7, 3.6], "r²SCAN+rVV10": [-10.07, 0.0, 3.7, 3.7, 3.6], "optB88-vdW": [-9.05, 0.0, 3.7, 3.7, 3.6], "RPBE": [-7.23, 0.0, 3.7, 3.7, 3.6]}, {"step": "MoOCl* + Cl* → MoOCl2*", "rev-vdW-DF2": [0.14, 0.41, 7.7, 8.5, 9.0], "r²SCAN+rVV10": [0.17, 0.49, 6.9, 7.8, 8.5], "optB88-vdW": [0.15, 0.43, 7.5, 8.3, 8.9], "RPBE": [0.1, 0.35, 8.4, 9.0, 9.5], "bonds_at_the_saddle": "Mo–Cl 2.92 Å", "log10_prefactor": 12.1}, {"step": "MoOCl2* → MoCl2* + O*", "rev-vdW-DF2": [0.01, 0.66, 6.3, 7.6, 8.4], "r²SCAN+rVV10": [0.04, 0.78, 5.0, 6.5, 7.5], "optB88-vdW": [0.02, 0.62, 6.8, 8.0, 8.8], "RPBE": [0.08, 0.35, 9.6, 10.3, 10.7], "bonds_at_the_saddle": "Mo–O 3.52 Å", "log10_prefactor": 13.4}, {"step": "C2* + O* → CCO*", "times": "1/2", "rev-vdW-DF2": [1.1, 1.76, -5.7, -2.5, -0.2], "r²SCAN+rVV10": [1.18, 1.82, -6.4, -3.0, -0.7], "optB88-vdW": [1.12, 1.76, -5.7, -2.5, -0.2], "RPBE": [0.87, 1.62, -4.3, -1.2, 0.9], "bonds_at_the_saddle": "C–O 1.70 Å", "log10_prefactor": 13.0}, {"step": "CCO* → CO* + C*", "times": "1/2", "rev-vdW-DF2": [0.58, 0.72, 5.8, 7.1, 8.0], "r²SCAN+rVV10": [0.63, 0.75, 5.5, 6.9, 7.8], "optB88-vdW": [0.54, 0.69, 6.2, 7.4, 8.3], "RPBE": [0.52, 0.65, 6.6, 7.7, 8.6], "bonds_at_the_saddle": "C–C 2.15 Å", "log10_prefactor": 13.5}, {"step": "C* + O* → CO*", "times": "1/2", "rev-vdW-DF2": [0.9, 1.55, -2.9, -0.1, 1.9], "r²SCAN+rVV10": [0.99, 1.65, -4.0, -1.0, 1.2], "optB88-vdW": [0.9, 1.55, -3.0, -0.1, 1.9], "RPBE": [0.62, 1.44, -1.8, 0.8, 2.7], "bonds_at_the_saddle": "C–O 1.76 Å", "log10_prefactor": 13.5}, {"step": "CO* → CO(g)", "rev-vdW-DF2": [2.03, 2.03, -5.0, -1.3, 1.3], "r²SCAN+rVV10": [2.18, 2.18, -6.6, -2.6, 0.1], "optB88-vdW": [1.92, 1.92, -3.8, -0.3, 2.1], "RPBE": [1.42, 1.42, 1.5, 4.0, 5.8], "log10_prefactor": 16.6}, {"step": "MoCl2* + Cl* → MoCl3*", "times": "4/3", "rev-vdW-DF2": [0.18, 0.43, 7.7, 8.5, 9.1], "r²SCAN+rVV10": [0.24, 0.51, 6.8, 7.8, 8.4], "optB88-vdW": [0.18, 0.4, 8.1, 8.8, 9.3], "RPBE": [0.14, 0.32, 8.9, 9.5, 9.9], "bonds_at_the_saddle": "Mo–Cl 3.53 Å", "log10_prefactor": 12.3}, {"step": "Mo(s) → Mo*", "times": "1/3", "reaction_energy_eV": {"rev-vdW-DF2": 0.21, "r²SCAN+rVV10": 0.24, "optB88-vdW": 0.19, "RPBE": 0.17}}, {"step": "Mo* + Cl* → MoCl*", "times": "1/3", "rev-vdW-DF2": [-0.15, 0.24, 9.7, 10.1, 10.4], "r²SCAN+rVV10": [-0.15, 0.26, 9.4, 9.9, 10.3], "optB88-vdW": [-0.14, 0.25, 9.5, 10.0, 10.3], "RPBE": [-0.24, 0.27, 9.3, 9.8, 10.2], "bonds_at_the_saddle": "Mo–Cl 3.20 Å", "log10_prefactor": 12.2}, {"step": "MoCl* + Cl* → MoCl2*", "times": "1/3", "rev-vdW-DF2": [0.03, 0.26, 9.4, 9.9, 10.3], "r²SCAN+rVV10": [0.07, 0.3, 9.0, 9.5, 9.9], "optB88-vdW": [0.03, 0.27, 9.3, 9.8, 10.2], "RPBE": [-0.03, 0.3, 9.0, 9.5, 9.9], "bonds_at_the_saddle": "Mo–Cl 3.09 Å", "log10_prefactor": 12.2}]}, {"dose": "CH3OH", "sum": "4/3 MoCl3* + 4/3 CH3OH(g) → 4/3 Mo(s) + 1/3 CO2(g) + 4 HCl(g) + 2/3 H2O(g) + 1/2 C2*", "steps": [{"step": "MoCl3* → MoCl2* + Cl*", "times": "4/3", "rev-vdW-DF2": [-0.18, 0.25, 10.2, 10.7, 11.0], "r²SCAN+rVV10": [-0.24, 0.28, 9.9, 10.4, 10.7], "optB88-vdW": [-0.18, 0.21, 10.5, 10.9, 11.2], "RPBE": [-0.14, 0.18, 10.9, 11.3, 11.5], "bonds_at_the_saddle": "Mo–Cl 3.53 Å", "log10_prefactor": 12.8}, {"step": "MoCl2* → MoCl* + Cl*", "times": "4/3", "rev-vdW-DF2": [-0.03, 0.23, 10.2, 10.7, 11.0], "r²SCAN+rVV10": [-0.07, 0.24, 10.1, 10.6, 10.9], "optB88-vdW": [-0.03, 0.24, 10.2, 10.6, 10.9], "RPBE": [0.03, 0.34, 9.1, 9.7, 10.2], "bonds_at_the_saddle": "Mo–Cl 3.09 Å", "log10_prefactor": 12.7}, {"step": "CH3OH(g) → CH3OH*", "times": "4/3", "rev-vdW-DF2": [-0.91, 0.0, 5.2, 5.1, 5.1], "r²SCAN+rVV10": [-1.03, 0.0, 5.2, 5.1, 5.1], "optB88-vdW": [-0.93, 0.0, 5.2, 5.1, 5.1], "RPBE": [-0.39, 0.0, 5.2, 5.1, 4.9]}, {"step": "MoCl* → Mo* + Cl*", "times": "4/3", "rev-vdW-DF2": [0.15, 0.39, 8.5, 9.2, 9.7], "r²SCAN+rVV10": [0.15, 0.41, 8.2, 9.0, 9.5], "optB88-vdW": [0.14, 0.39, 8.5, 9.2, 9.7], "RPBE": [0.24, 0.52, 7.1, 8.1, 8.7], "bonds_at_the_saddle": "Mo–Cl 3.20 Å", "log10_prefactor": 12.6}, {"step": "Mo* → Mo(s)", "times": "4/3", "reaction_energy_eV": {"rev-vdW-DF2": -0.21, "r²SCAN+rVV10": -0.24, "optB88-vdW": -0.19, "RPBE": -0.17}}, {"step": "CCO* → C2* + O*", "times": "1/2", "rev-vdW-DF2": [-1.1, 0.66, 6.5, 7.6, 8.5], "r²SCAN+rVV10": [-1.18, 0.64, 6.6, 7.8, 8.6], "optB88-vdW": [-1.12, 0.63, 6.7, 7.9, 8.7], "RPBE": [-0.87, 0.75, 5.5, 6.8, 7.8], "bonds_at_the_saddle": "C–O 1.70 Å", "log10_prefactor": 13.4}, {"step": "CH3OH* + O* → CH3O* + OH*", "times": "4/3", "rev-vdW-DF2": [-0.49, 0.0, 13.0, 13.1, 13.1], "r²SCAN+rVV10": [-0.61, 0.0, 13.0, 13.1, 13.1], "optB88-vdW": [-0.56, 0.0, 13.0, 13.1, 13.1], "RPBE": [-0.53, 0.0, 13.0, 13.1, 13.1], "bonds_at_the_saddle": "O–H 1.13 Å, H–O 1.31 Å", "log10_prefactor": 13.1}, {"step": "CH3O* → HCHO* + H*", "times": "4/3", "rev-vdW-DF2": [-0.14, 0.64, 7.0, 7.9, 8.6], "r²SCAN+rVV10": [-0.19, 0.67, 6.7, 7.7, 8.3], "optB88-vdW": [-0.09, 0.74, 5.9, 7.0, 7.8], "RPBE": [-0.02, 0.81, 5.3, 6.5, 7.3], "bonds_at_the_saddle": "C–H 1.58 Å", "log10_prefactor": 13.6}, {"step": "HCHO* → HCO* + H*", "times": "4/3", "rev-vdW-DF2": [0.05, 0.55, 8.8, 9.6, 10.2], "r²SCAN+rVV10": [0.0, 0.57, 8.6, 9.5, 10.1], "optB88-vdW": [0.11, 0.61, 8.3, 9.2, 9.8], "RPBE": [0.05, 0.57, 8.6, 9.5, 10.0], "bonds_at_the_saddle": "C–H 1.63 Å", "log10_prefactor": 14.5}, {"step": "HCO* → CO* + H*", "times": "4/3", "rev-vdW-DF2": [-0.59, 0.1, 12.9, 12.9, 13.0], "r²SCAN+rVV10": [-0.62, 0.1, 12.9, 12.9, 13.0], "optB88-vdW": [-0.56, 0.15, 12.4, 12.5, 12.6], "RPBE": [-0.56, 0.12, 12.7, 12.8, 12.8], "bonds_at_the_saddle": "C–H 1.41 Å", "log10_prefactor": 13.8}, {"step": "CO* → C* + O*", "times": "1/2", "rev-vdW-DF2": [-0.9, 0.64, 6.4, 7.5, 8.3], "r²SCAN+rVV10": [-0.99, 0.66, 6.3, 7.4, 8.2], "optB88-vdW": [-0.9, 0.64, 6.4, 7.5, 8.3], "RPBE": [-0.62, 0.81, 4.6, 6.0, 7.0], "bonds_at_the_saddle": "C–O 1.76 Å", "log10_prefactor": 13.2}, {"step": "CO* + C* → CCO*", "times": "1/2", "rev-vdW-DF2": [-0.58, 0.14, 10.9, 11.2, 11.4], "r²SCAN+rVV10": [-0.63, 0.12, 11.2, 11.4, 11.6], "optB88-vdW": [-0.54, 0.15, 10.9, 11.2, 11.4], "RPBE": [-0.52, 0.14, 11.0, 11.3, 11.5], "bonds_at_the_saddle": "C–C 2.15 Å", "log10_prefactor": 12.5}, {"step": "2 OH* → H2O* + O*", "times": "2/3", "rev-vdW-DF2": [0.44, 0.44, 8.8, 9.7, 10.4], "r²SCAN+rVV10": [0.56, 0.56, 7.6, 8.7, 9.5], "optB88-vdW": [0.51, 0.51, 8.1, 9.1, 9.9], "RPBE": [0.54, 0.54, 7.8, 8.9, 9.7], "bonds_at_the_saddle": "O–H 1.13 Å, H–O 1.32 Å", "log10_prefactor": 13.6}, {"step": "CO* + O* → CO2*", "times": "1/3", "rev-vdW-DF2": [0.59, 1.16, 0.4, 2.6, 4.1], "r²SCAN+rVV10": [0.58, 1.12, 0.9, 2.9, 4.4], "optB88-vdW": [0.52, 1.18, 0.2, 2.4, 4.0], "RPBE": [0.25, 1.17, 0.3, 2.5, 4.0], "bonds_at_the_saddle": "O–C 1.57 Å", "log10_prefactor": 12.8}, {"step": "CO2* → CO2(g)", "times": "1/3", "rev-vdW-DF2": [2.0, 2.0, -4.9, -1.3, 1.3], "r²SCAN+rVV10": [2.23, 2.23, -7.4, -3.3, -0.4], "optB88-vdW": [2.03, 2.03, -5.2, -1.5, 1.1], "RPBE": [1.29, 1.29, 2.6, 5.0, 6.6], "log10_prefactor": 16.4}, {"step": "H2O* → H2O(g)", "times": "2/3", "rev-vdW-DF2": [0.77, 0.77, 7.4, 8.6, 9.5], "r²SCAN+rVV10": [0.89, 0.89, 6.1, 7.6, 8.6], "optB88-vdW": [0.77, 0.77, 7.4, 8.7, 9.5], "RPBE": [0.41, 0.41, 11.2, 11.8, 12.2], "log10_prefactor": 15.4}, {"step": "Cl* + H* → HCl(g)", "times": "4", "note": "No minimum was found for HCl*, whose pieces stand for it.", "rev-vdW-DF2": [2.69, 2.69, -13.6, -8.6, -5.2], "r²SCAN+rVV10": [3.01, 3.01, -17.0, -11.4, -7.6], "optB88-vdW": [2.73, 2.73, -14.0, -9.0, -5.5], "RPBE": [2.17, 2.17, -8.0, -4.0, -1.3], "log10_prefactor": 15.0}]}]}, "competing_reactions": {"fastest_steps_of_each_reactant_and_ligand": {"CH3OH*": [{"step": "CH3OH* + O* → CH3O* + OH*", "values": "as above"}, {"step": "CH3OH* → CH3O* + H*", "rev-vdW-DF2": [-1.11, 0.43, 10.4, 10.8, 11.2], "r²SCAN+rVV10": [-1.26, 0.49, 9.7, 10.3, 10.7], "optB88-vdW": [-1.16, 0.43, 10.3, 10.8, 11.1], "RPBE": [-0.92, 0.54, 9.2, 9.9, 10.4], "bonds_at_the_saddle": "O–H 1.31 Å", "log10_prefactor": 14.6}, {"step": "CH3OH* → CH3OH(g)", "rev-vdW-DF2": [0.91, 0.91, 6.9, 8.4, 9.4], "r²SCAN+rVV10": [1.03, 1.03, 5.5, 7.3, 8.5], "optB88-vdW": [0.93, 0.93, 6.6, 8.2, 9.2], "RPBE": [0.39, 0.39, 12.4, 12.9, 13.1], "log10_prefactor": 16.3}]}, "the_precursor_alone": {"about": "One dose and purge of the precursor on the clean face at 400 °C, in rev-vdW-DF2's simulation.", "gases_given_off_less_taken_up_per_nm2": {"MoOCl4(g)": -40, "MoCl4(g)": 26, "MoO2Cl2(g)": 18, "MoOCl3(g)": 3.3, "Cl2(g)": 0.011}, "left_on_each_nm2": {"Cl*": 2.2, "MoCl3*": 2.2, "Mo*": 0.97}, "doubt": "For its gases to leave at 400 °C, the model's crowding has to weaken their binding: MoCl4's by at least 3.0 eV, MoO2Cl2's by at least 3.5 eV and MoOCl3's by at least 4.7 eV. On a real face they may stay, or react in another way.", "one_of_its_routes": "1/4 Mo(s) + MoOCl4(g) → 3/4 MoCl4(g) + 1/2 MoO2Cl2(g)", "steps": [{"step": "MoOCl4(g) → MoOCl* + 3 Cl*", "values": "as above"}, {"step": "MoOCl* + Cl* → MoOCl2*", "values": "as above"}, {"step": "MoOCl2* → MoCl2* + O*", "times": "1/2", "values": "as above"}, {"step": "MoOCl2* + O* → MoO2Cl2*", "times": "1/2", "rev-vdW-DF2": [0.16, 0.72, 5.1, 6.4, 7.3], "r²SCAN+rVV10": [0.16, 0.8, 4.3, 5.7, 6.8], "optB88-vdW": [0.18, 0.69, 5.4, 6.7, 7.6], "RPBE": [0.22, 0.6, 6.4, 7.5, 8.3], "bonds_at_the_saddle": "Mo–O 2.74 Å", "log10_prefactor": 12.8}, {"step": "MoO2Cl2* → MoO2Cl2(g)", "times": "1/2", "rev-vdW-DF2": [6.17, 6.17, -46.4, -35.1, -27.2], "r²SCAN+rVV10": [6.83, 6.83, -53.4, -40.9, -32.1], "optB88-vdW": [6.05, 6.05, -45.2, -34.1, -26.3], "RPBE": [4.25, 4.25, -26.0, -18.3, -12.8], "log10_prefactor": 19.1}, {"step": "MoCl2* + 2 Cl* → MoCl4*, with no saddle by assumption", "times": "3/4", "note": "Many starts of MoCl4* fell apart as they relaxed on the learned potential PET-MAD, so the simulation lets it split and rejoin with no saddle, beside any path that has one. DFT didn't test that.", "reaction_energy_eV": {"rev-vdW-DF2": 2.3, "r²SCAN+rVV10": 2.51, "optB88-vdW": 2.18, "RPBE": 2.43}}, {"step": "MoCl4* → MoCl4(g)", "times": "3/4", "rev-vdW-DF2": [5.66, 5.66, -41.3, -31.0, -23.8], "r²SCAN+rVV10": [5.83, 5.83, -43.1, -32.5, -25.1], "optB88-vdW": [5.66, 5.66, -41.3, -31.0, -23.8], "RPBE": [3.8, 3.8, -21.5, -14.7, -9.9], "log10_prefactor": 18.7}, {"step": "Mo(s) → Mo*", "times": "1/4", "values": "as above"}, {"step": "Mo* + Cl* → MoCl*", "times": "1/4", "values": "as above"}, {"step": "MoCl* + Cl* → MoCl2*", "times": "1/4", "values": "as above"}]}, "by_thermodynamics": {"about": "Each reactant's most favourable overall reaction by itself or with the film, whatever its rate, among the calculated solids and this network's gases, by rev-vdW-DF2's free energy at 300 °C.", "MoOCl4": {"reaction": "3/2 Mo(s) + MoOCl4(g) → 2 MoCl2(s) + 1/2 MoO2(s)", "electronic energy, and free energy at 200, 300 and 400 °C with each gas at 1 bar, in eV": {"rev-vdW-DF2": [-2.94, -1.76, -1.53, -1.3], "r²SCAN+rVV10": [-3.42, -2.24, -2.01, -1.78], "optB88-vdW": [-3.24, -2.06, -1.83, -1.6], "RPBE": [-1.34, -0.16, 0.08, 0.31]}, "agreement": "The functionals disagree on the sign at 300 °C, where they differ by up to 2.09 eV, or 153% of its mean size."}, "CH3OH": {"reaction": "5/2 Mo(s) + CH3OH(g) → Mo2C(s) + 1/2 MoO2(s) + 2 H2(g)", "electronic energy, and free energy at 200, 300 and 400 °C with each gas at 1 bar, in eV": {"rev-vdW-DF2": [-1.41, -2.13, -2.19, -2.26], "r²SCAN+rVV10": [-1.32, -2.03, -2.09, -2.16], "optB88-vdW": [-1.53, -2.25, -2.31, -2.38], "RPBE": [-0.63, -1.35, -1.41, -1.48]}, "agreement": "The functionals agree on the sign at 300 °C, where they differ by up to 0.90 eV, or 45% of its mean size."}}, "decomposition_in_the_gas": {"method": "Single points in Gaussian bases in our DFT code, on PBE0-D3(BJ) structures, for the single steps that a search with the learned potential OrbMol-v2 found likeliest. Saddles have transition-state theory's rates, and bonds that break without one a ceiling, from rejoining at every collision. The rates are for 10 Pa of the vapour in 100 Pa of N2, and are forward ones alone, so less is lost where the products rejoin. Surfaces, chains and routes of several steps aren't counted, and can be far faster. Against 5 measured rates of silanes' and aluminium alkyls' eliminations at high pressure, the rates were off by a mean factor of 18.1 in ωB97M-V, 19.8 in PBE0-D3(BJ) and 86.0 in r²SCAN-D4. As free-energy barriers, in ωB97M-V, 8 differences between them of over 0.2 eV (0.68 on average) were 29% off, and 100% had the right sign. So ωB97M-V missed our pass mark (tenfold, with differences under 50% off and 85% right in sign). No transition metal's rate was checked, nor the slowing at low pressure. These rates aren't in the simulation.", "MoOCl4": {"fastest_at_400_°C": "MoOCl4 → MoOCl3 + Cl", "log10 of a ceiling on the calculated channels' forward rate per second at 200, 300 and 400 °C": {"ωB97M-V": [-3.8, -0.9, 1.0], "PBE0-D3(BJ)": [-5.6, -2.3, -0.1], "r²SCAN-D4": [-8.2, -4.3, -1.8], "ωB97M(2)": [-5.7, -2.4, -0.2], "CCSD(T)": [-4.7, -1.6, 0.4]}}, "CH3OH": {"fastest_at_400_°C": "CH3OH → CH3 + OH", "log10 of a ceiling on the calculated channels' forward rate per second at 200, 300 and 400 °C": {"ωB97M-V": [-27.2, -20.1, -15.0], "PBE0-D3(BJ)": [-26.3, -19.3, -14.4], "r²SCAN-D4": [-24.5, -17.9, -13.2], "ωB97M(2)": [-27.5, -20.3, -15.2], "CCSD(T)": [-26.8, -19.7, -14.8]}}}}, "simulated_growth": {"about": "Simulated every 25 °C. Growth is the metal's atoms a nm² in the last cycle, and counts from 0.15. It's unlimited, as in chemical vapour deposition, if it's over 30 or if a dose of the precursor by itself still deposits over a quarter as much after 200 to 1,900 s of it, on the shared steps, which lack any traps or routes that this cycle's add. That deposit may then still be changing, by tenfold or more. What one reactant deposits otherwise is named at about that share, and etching is a net loss of the metal. Such rates assume an endless supply of gas. Self-limited growth needn't be saturated, since the cycle may clear the residues that stop a reactant by itself. A window is where growth is self-limited, the metal's share of the deposit is within 9 at.% of the film's, the precursor doesn't go on depositing with its residues, and no foreign solid is named. One is named only if it's favoured at the end of every dose (in unlimited growth, of the precursor's), among the elements and the incomplete set of compounds, nearly all binary, that were calculated. The face also has to hold over one atom a nm² of each of its foreign elements, even if only in whole ligands, so a solid may be favoured within a window too. Of several, the one that gains most for each of its atoms is named, though another may be more stable. Where the cycles swing, and no solid passes that test in all of them, one that passes it in over half of them is named. All four functionals put every checked deposition from a halide, a carbonyl or RuO4 too far uphill, by about half of its enthalpy's mean size, so a lack of growth, or etching, may be false even where they agree.", "doubt": "Near or below the simulated amounts of Cl*, DFT's layers rebuild the face or react, so their saturation is unsure, and a real face may go on reacting.", "rev-vdW-DF2": {"outcomes": {"50 to 275 °C": "no growth of Mo, with solid MoCl2 favoured", "300 °C": "etching, with solid MoCl2 favoured", "325 to 425 °C": "etching, with solid MoC favoured", "450 to 650 °C": "etching"}, "°C": [100, 150, 200, 250, 300, 350, 400], "Mo in a cycle": [0, 0, 0, 0, -0.23, -0.26, -0.57], "Mo from the precursor alone": [0, 0, 0, 0, -0.023, -2.9, -9.8], "at_275_°C_where_the_cycles_give_no_growth": {"left_on_each_nm2": {"Cl*": 10, "Mo*": 0.43}}}, "r²SCAN+rVV10": {"outcomes": {"50 to 175 °C": "no growth of Mo, with solid MoCl2 favoured", "200 °C": "no growth of Mo, with solid MoO2 favoured", "225 °C": "no growth of Mo, with solid C favoured", "250 to 350 °C": "no growth of Mo, with solid MoCl2 favoured", "375 to 450 °C": "etching, with solid MoC favoured", "475 to 650 °C": "etching"}, "°C": [100, 150, 200, 250, 300, 350, 400], "Mo in a cycle": [0, 0, 0, 0, 0, -0.14, -0.39], "Mo from the precursor alone": [0, 0, 0, 0, 0, -0.024, -3.1], "still_changing_in_the_last_cycle": "225 °C", "at_350_°C_where_the_cycles_give_no_growth": {"left_on_each_nm2": {"Cl*": 10, "Mo*": 0.4}}}, "optB88-vdW": {"outcomes": {"50 to 275 °C": "no growth of Mo, with solid MoCl2 favoured", "300 to 325 °C": "etching, with solid MoC favoured", "350 to 425 °C": "etching, with solid C favoured", "450 to 650 °C": "etching"}, "°C": [100, 150, 200, 250, 300, 350, 400], "Mo in a cycle": [0, 0, 0, -0.0055, -1.7, -0.59, -2.9], "Mo from the precursor alone": [0, 0, 0, 0, -0.074, -2.9, -28], "at_275_°C_where_the_cycles_give_no_growth": {"left_on_each_nm2": {"Cl*": 9.9, "Mo*": 0.57}}}, "RPBE": {"outcomes": {"50 to 100 °C": "no growth of Mo, with solid MoCl2 favoured", "125 °C": "no growth of Mo", "150 to 325 °C": "etching", "350 to 525 °C": "etching, with solid Mo2C favoured", "550 to 650 °C": "etching"}, "°C": [100, 150, 200, 250, 300, 350, 400], "Mo in a cycle": [0, -2.0, -2.3, -7.3, -89, -860, -2400], "Mo from the precursor alone": [0, -0.11, -2.3, -7.5, -95, -990, -5100], "still_changing_in_the_last_cycle": "375 °C", "at_125_°C_where_the_cycles_give_no_growth": {"left_on_each_nm2": {"Cl*": 7.2, "Mo*": 0.25, "MoCl3*": 0.11}}}, "rev-vdW-DF2, if every adsorbate crowds every other": {"50 to 300 °C": "no growth of Mo, with solid MoCl2 favoured", "325 °C": "etching, with solid MoC favoured", "350 to 400 °C": "etching, with solid Mo2C favoured", "425 °C": "etching, with solid MoC favoured", "450 to 650 °C": "etching"}, "rev-vdW-DF2, if a metal atom can join or leave the film with one halogen, as at a kink": {"50 to 175 °C": "no growth of Mo, with solid MoCl2 favoured", "200 °C": "etching, with solid MoCl2 favoured", "225 to 250 °C": "etching", "275 to 375 °C": "etching, with solid MoC favoured", "400 to 650 °C": "etching"}}, "one_simulated_cycle": {"about": "Cycle 29 of rev-vdW-DF2's simulation at 400 °C, on each nm². Only the largest amounts are given.", "doses": [{"dose": "MoOCl4", "gases_given_off_less_taken_up": {"MoOCl4(g)": -2.6, "MoCl4(g)": 1.9, "MoO2Cl2(g)": 1.3, "CO(g)": 0.15, "MoOCl3(g)": 0.025}, "left_after_its_purge": {"C2*": 5.7, "Mo*": 0.97, "Cl*": 0.13, "MoCl3*": 0.061}}, {"dose": "CH3OH", "gases_given_off_less_taken_up": {"H2(g)": 560, "CH3OH(g)": -280, "CO(g)": 280, "HCHO(g)": 4.5, "HCl(g)": 0.31}, "left_after_its_purge": {"C2*": 5.7, "Mo*": 0.97, "O*": 0.13}}]}, "simulated_window_up_to_400_°C": {"rev-vdW-DF2": "none", "r²SCAN+rVV10": "none", "optB88-vdW": "none", "RPBE": "none", "agreement": "No functional has one.", "rev-vdW-DF2, if every adsorbate crowds every other": "none", "rev-vdW-DF2, if the steps whose tops weren't found have no barrier": "none", "rev-vdW-DF2, if a metal atom can join or leave the film with one halogen, as at a kink": "none"}}